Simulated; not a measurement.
{"formula": "CaMg3O4", "space_group": "Pmmm", "property": "Seebeck coefficient against doping and temperature", "of": {"carriers": "holes"}, "method": {"name": "Boltzmann equation at a constant relaxation time, on HSE06's bands with spin–orbit coupling, as our own script fitted them to its levels and r²SCAN's", "program": "The DFT code and BoltzTraP2 26.3.1", "known_error": "In our only tests with gaps over 1 eV in r²SCAN, on three oxides and TiCoSb, whose gaps reach 2.2 eV, it fell short of all 14 measured coefficients, typically by a third."}, "notes": ["BoltzTraP2 interpolated the bands from 197 k-points that symmetry leaves distinct, and misses further points near the edges by about 1 meV.", "Each mass is that of one parabolic band with as many holes and the same conductivity or Seebeck coefficient.", "The values without an axis are for grains of all orientations side by side.", "While one sign of carrier conducts, the coefficient depends on how the relaxation time changes with energy, and not on its length. The second set of values has scattering in proportion to the density of states, which in doped crystals missed measurements by more, nearly always falling short, and sometimes had the wrong sign.", "Doping only moves the Fermi level in the static crystal's bands, which is crude at 10²¹ per cm³. Phonon drag and polarons are left out, and whether the crystal can be so doped or so heated isn't calculated.", "The remaining notes are on the crystal's structure and ground state.", "The gap in r²SCAN is typically 20 to 30% too narrow, by our tests."], "caution": "Some of these results are doubtful; see the notes after them.", "values": {"net_doping_per_cm3": [1e+18, 1e+19, 1e+20, 1e+21], "seebeck_coefficient_microvolt_per_K": {"300 K": [625, 428, 239, 92], "600 K": [736, 538, 342, 169], "900 K": [805, 607, 410, 225]}, "seebeck_coefficient_with_scattering_by_density_of_states_microvolt_per_K": {"300 K": [531, 337, 165, 41], "600 K": [650, 452, 259, 94], "900 K": [715, 517, 321, 140]}, "seebeck_coefficient_by_axis_microvolt_per_K": {"a": {"300 K": [644, 447, 259, 112], "600 K": [763, 565, 369, 189], "900 K": [826, 628, 431, 241]}, "b": {"300 K": [620, 423, 234, 84], "600 K": [728, 530, 335, 163], "900 K": [802, 604, 408, 226]}, "c": {"300 K": [620, 423, 235, 87], "600 K": [728, 530, 334, 160], "900 K": [793, 595, 398, 212]}}, "conductivity_over_relaxation_time_1e18_per_ohm_m_s": {"300 K": [0.016, 0.15, 1.5, 14], "600 K": [0.014, 0.14, 1.4, 13], "900 K": [0.012, 0.12, 1.2, 11]}, "conductivity_over_relaxation_time_by_axis_1e18_per_ohm_m_s": {"a": {"300 K": [0.0088, 0.089, 0.9, 9.9], "600 K": [0.0095, 0.095, 0.96, 9.9], "900 K": [0.0093, 0.093, 0.93, 9.3]}, "b": {"300 K": [0.018, 0.18, 1.7, 14], "600 K": [0.015, 0.15, 1.5, 13], "900 K": [0.013, 0.13, 1.2, 12]}, "c": {"300 K": [0.02, 0.2, 1.9, 17], "600 K": [0.017, 0.17, 1.6, 15], "900 K": [0.014, 0.14, 1.4, 13]}}, "fermi_level_below_the_valence_band_top_eV": {"300 K": [-0.11, -0.05, 0.01, 0.12], "600 K": [-0.3, -0.18, -0.06, 0.09], "900 K": [-0.51, -0.33, -0.15, 0.05]}, "conductivity_mass_in_electron_masses": {"300 K": [1.8, 1.8, 1.9, 2.1], "600 K": [2.1, 2.1, 2.1, 2.2], "900 K": [2.4, 2.4, 2.4, 2.5]}, "seebeck_mass_in_electron_masses": {"300 K": [2.8, 2.8, 2.9, 3.3], "600 K": [3.3, 3.3, 3.3, 3.6], "900 K": [3.7, 3.7, 3.8, 4.0]}, "highest_power_factor_over_relaxation_time_1e10_W_per_m_K2_s": {"300 K": 12, "600 K": 36, "900 K": 57}, "doping_at_that_power_factor_per_cm3": {"300 K": 5e+20, "600 K": 1e+21, "900 K": 1e+21}, "seebeck_coefficient_at_that_power_factor_microvolt_per_K": {"300 K": 122, "600 K": 169, "900 K": 225}, "gap_of_these_bands_eV": 5.74}, "structure": {"cell": {"a": 3.067, "b": 4.426, "c": 6.198}, "sites": [["Ca", "1a", 0, 0, 0], ["Mg", "1c", 0, 0, 0.5], ["Mg", "2t", 0.5, 0.5, 0.2617], ["O", "1e", 0, 0.5, 0], ["O", "1g", 0, 0.5, 0.5], ["O", "2s", 0.5, 0, 0.2734]], "relaxed_in": "r²SCAN", "starting_structure": "a calculated one from the Open Quantum Materials Database"}, "ground_state": {"method": "r²SCAN", "program": "dft", "energy_above_hull_meV_per_atom": 101, "magnetic_order": "none"}, "notes_on_the_results": {"notes": ["The bands are r²SCAN's, corrected by a fit to HSE06's own levels at 68 k-points. Near the edges the fit misses a point that is left out of it by about 3 meV, on average.", "The bands have a gap of 5.74 eV, against a gap of 4.90 eV in r²SCAN with spin–orbit coupling.", "Within 0.3 eV of their top, the valence bands have maxima at Γ (one valley), at Γ (one valley, 0.02 eV lower) and at Γ (one valley, 0.14 eV lower).", "The highest power factor is sought among the dopings of 10¹⁷ to 10²¹ per cm³ that give the coefficient the carriers' own sign, and leave the Fermi level within 0.5 eV of the gap. At 600 and 900 K it is still rising at one of those limits."]}, "run_times": {"this_property": ["r²SCAN+SOC single point with band energies, 2 runs (8 atoms, 108 k-points): 6 s (bands at 84 k-points) and 20 s (bands at 138 k-points) on 16 vCPUs.", "r²SCAN+SOC single point with band energies, 2 runs (8 atoms, 108 k-points): 10 s (bands at 22 k-points) and 17 s (bands at 33 k-points) on 4 vCPUs (Intel Xeon).", "Gaussian-process model of a hybrid's correction to the bands, 3 runs: 1 to 3 s each on 4 vCPUs (Intel Xeon), summing to 6 s.", "HSE06+SOC single point with band energies, 2 runs (8 atoms, 72 k-points, light settings): 19 s (bands at 20 k-points) and 29 s (bands at 26 k-points) on 16 vCPUs.", "BoltzTraP2, band interpolation and Boltzmann transport (8 atoms, 9 bands, 197 irreducible k-points): 8 s on 4 vCPUs (Intel Xeon).", "BoltzTraP2, band interpolation and search for valleys (8 atoms, 9 bands, 197 irreducible k-points): 5 s on 4 vCPUs (Intel Xeon).", "Together these used 23 vCPU-minutes."]}}